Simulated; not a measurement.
{"formula": "HfAu3", "space_group": "Pmmn", "property": "relaxed structure and ground state", "method": {"name": "vdW-DF3-opt2", "program": "VASP 6.6.1", "in_general": "The crystal is relaxed with density functional theory in VASP, a plane-wave PAW code, using vdW-DF3-opt2, a nonlocal van der Waals functional, with spin. DFT starts from a learned potential's guess (PET-MAD or PET-OMat) where that lies near the starting structure, and from the starting structure too where the guess goes far. A few collinear magnetic orders are tried wherever a moment survives, and the relaxation keeps the starting symmetry unless such an order lowers it. All this is at 0 K, for perfectly ordered crystals, without zero-point energy, spin–orbit coupling or a Hubbard U. VASP gives the energies, forces and stresses, and our own optimiser moves the atoms and the cell, with the stress corrected for the finite cutoff."}, "values": {"volume_Å3_per_atom": 17.91, "density_g_per_cm3": 17.84, "formation_energy_eV_per_atom": -0.516, "band_gap_eV": 0.0, "magnetic_order": "none"}, "structure": {"origin_choice": 2, "cell": {"a": 4.813, "b": 6.059, "c": 4.912}, "sites": [["Hf", "2a", 0.25, 0.25, 0.1625], ["Au", "2b", 0.25, 0.75, 0.1573], ["Au", "4e", 0.25, 0.5012, 0.6655]], "relaxed_in": "vdW-DF3-opt2", "starting_structure": "a calculated one from the Materials Project", "before_relaxation": {"space_group": "Pmmn", "origin_choice": 2, "cell": {"a": 4.835, "b": 6.029, "c": 4.912}, "sites": [["Hf", "2a", 0.25, 0.25, 0.1597], ["Au", "2b", 0.25, 0.75, 0.1541], ["Au", "4e", 0.25, 0.5019, 0.6632]]}}, "notes_on_the_results": {"notes": ["Relaxed HfAu₃: space group Pmmn, 8 atoms in the primitive cell, 17.91 Å³ per atom, 17.84 g/cm³", "Neighbours: Hf has 12 Au at 2.87 to 3.03 Å [anticuboctahedron]. Au1 has 8 Au (2 at 2.85, 2 at 2.92 and 4 at 2.98 Å) and 4 Hf (2 at 2.87 and 2 at 3.03 Å) [anticuboctahedron]. Au2 has 8 Au at 2.85 to 3.04 Å and 4 Hf (1 at 2.88, 1 at 2.90 and 2 at 2.96 Å) [anticuboctahedron].", "Formation energy: −0.516 eV per atom, from hcp Hf (space group P6_3/mmc) and fcc Au (space group Fm-3m).", "Magnetism: no moments. No lower state came from starting with parallel spins.", "Band gap (vdW-DF3-opt2): none, so it is a metal. The density of states at the Fermi level, averaged over about 0.1 eV, is 0.43 per eV per atom."]}, "run_times": {"this_calculation": ["VASP, vdW-DF3-opt2 single point, 4 runs (8 atoms): from 45 s (160 k-points, light settings) to 2.0 min (160 k-points, spin-polarised, light settings) on 16 vCPUs, summing to 5.7 min.", "The learned potential PET-OMat, finite-difference Hessian to precondition DFT's relaxation, 2 runs (8 atoms): 12 to 14 s each on 4 vCPUs (AMD EPYC).", "VASP, vdW-DF3-opt2 relaxation, 2 runs (8 atoms): 5.4 min (336 k-points, 3 steps) and 5.7 min (150 k-points, 5 steps) on 16 vCPUs (Intel Xeon).", "VASP, vdW-DF3-opt2 single point with band energies (8 atoms, 300 k-points, bands at 170 k-points): 5.0 min on 16 vCPUs (Intel Xeon).", "Together these used 5.8 vCPU-hours."]}}